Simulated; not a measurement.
{"formula": "CsCoScSe3", "space_group": "Cmcm", "property": "magnetic ordering temperature, exchange couplings and magnons", "method": {"name": "r²SCAN linear response, with a classical Monte Carlo", "program": "The DFT code and UppASD 6.0.2"}, "notes": ["The spins are turned slightly, with all the electrons free to relax, and the energy is mapped on E = −Σ J e·e over pairs of unit vectors, so a positive J favours parallel spins.", "The Curie–Weiss temperature is much rougher than an ordering temperature, and can have the wrong sign where couplings compete.", "A coupling's neighbours are the number of such pairs that an atom of its first site has, on average.", "With the same couplings, quantum spins S would have mean-field and Curie–Weiss temperatures (S + 1)/S times as large as these classical ones.", "An element's sites are numbered as they come in the structure.", "The remaining notes are on the crystal's structure and ground state.", "r²SCAN's large moments can open a gap in a chalcogenide or pnictide of Fe, Co or Ni that is really a metal, as FeSe is, though a real gap may also be over twice as wide.", "r²SCAN+rVV10 can choose the wrong magnetic order, or give one to a crystal that really has none."], "caution": "Some of these results are doubtful; see the notes after them.", "values": {"neel_temperature_K": 102, "mean_field_temperature_K": 214, "curie_weiss_temperature_K": -223, "model_keeps_the_order": true, "magnon_bandwidth_meV": 43, "fastest_magnon_speed_km_per_s": 26, "mean_spins_with_what_they_induce_μB": {"Co": 2.81}, "chief_couplings": [{"pair": "Co–Co", "distance_Å": 3.94, "neighbours": 2, "spins": "opposed", "J_meV": -16.9}, {"pair": "Co–Co", "distance_Å": 5.3, "neighbours": 2, "spins": "parallel", "J_meV": -1.4}, {"pair": "Co–Co", "distance_Å": 6.61, "neighbours": 4, "spins": "opposed", "J_meV": -5.6}, {"pair": "Co–Co", "distance_Å": 8.79, "neighbours": 4, "spins": "half opposed", "J_meV": -0.17}]}, "structure": {"cell": {"a": 3.94, "b": 15.848, "c": 10.371}, "sites": [["Cs", "4c", 0, 0.2578, 0.25], ["Co", "4c", 0, 0.5351, 0.25], ["Sc", "4a", 0, 0, 0], ["Se", "4c", 0, 0.9464, 0.25], ["Se", "8f", 0, 0.3866, 0.5539]], "relaxed_in": "r²SCAN+rVV10", "starting_structure": "a calculated one, made by putting other elements into a structure from the Materials Project or the Crystallography Open Database and relaxing it with the learned potential PET-OMat"}, "ground_state": {"method": "r²SCAN+rVV10", "program": "dft", "energy_above_hull_meV_per_atom": 0, "magnetic_order": "antiferromagnetic"}, "notes_on_the_results": {"notes": ["In this calculation it is an insulator. The moment on Se2 (0.10 μB) counts as induced, and not as a spin. Induced moments are by Hirshfeld's partitioning.", "All of one atom's couplings add up to: Co +55.3 meV. In such a sum each counts as positive where it favours this order. The model fades them out between 7 and 14 Å, and each sum is of the faded ones, though the chief couplings are given whole. In the model, parallel spins lie 56 meV per spin above this order, with the structure held.", "This order isn't quite stable in the model, but cooling it in UppASD finds nothing that is lower by a thousandth of its energy.", "In one direction its order has next to no stiffness, since its layers or chains are hardly coupled or since couplings cancel, and a lone layer or chain of such spins never quite orders. So the Monte Carlo's figure is only an estimate: the temperature at which the order spreads across the finite sample that was simulated, or across one of its layers. Whether and where the real crystal orders would depend on its anisotropy and on quantum fluctuations, which are left out.", "The magnons are from linear spin-wave theory without anisotropy. The long waves' speed in the slowest direction couldn't be settled.", "The response is on a k-mesh of 48 points, with a smearing of 0.05 eV."]}, "run_times": {"this_property": ["r²SCAN single point (24 atoms, 24 k-points, spin-polarised, light settings): 30 s on 16 vCPUs (Intel Xeon).", "r²SCAN single point with exchange couplings (24 atoms, 48 k-points, spin-polarised): 5.2 min on 16 vCPUs (Intel Xeon).", "UppASD, classical Heisenberg Monte Carlo temperature scan with the model's ground state and spin waves (4 spins and 140 couplings per cell, supercells of some thousands of spins): 2.4 min on 2 vCPUs (AMD EPYC).", "Together these used 96 vCPU-minutes."]}}